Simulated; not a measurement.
{"formula": "Mn5Fe4O12", "space_group": "P-1", "property": "effective masses", "method": {"name": "r²SCAN+U without spin–orbit coupling or phonons, as the bare bands' conductivity masses, averaged over each edge's carriers at 300 K", "program": "The DFT code and BoltzTraP2 26.3.1"}, "notes": ["A carrier's mass is the harmonic mean over directions.", "The distance to the next band is the least at one k-point, among the states within 0.1 eV of the edge.", "A density-of-states mass is that of one band with both spins which would hold as many carriers.", "The moments are held in their order, which a real crystal may have lost at 300 K. Another order, even of nearly the same energy, can halve or double a heavy mass.", "The calculated cell is nearly 3 copies of a smaller one. That folds the bands, so the next band can be the same one, brought from another wavevector.", "These masses can depend strongly on the U, and with the same U two codes differed by a quarter in one of our tests. Real carriers in such a crystal may hop as small polarons, which are left out.", "The remaining notes are on the crystal's structure and ground state.", "In our tests on oxides, the gap in r²SCAN with a U missed measured ones by 0.5 eV on average, and was about as often too wide as too narrow.", "r²SCAN+U can choose the wrong magnetic order, or give one to a crystal that really has none."], "caution": "Some of these results are doubtful; see the notes after them.", "structure": {"cell": {"a": 5.953, "b": 6.068, "c": 14.787, "alpha": 91.75, "beta": 90.39, "gamma": 118.72}, "sites": [["Mn", "1a", 0, 0, 0], ["Mn", "1e", 0.5, 0.5, 0], ["Mn", "2i", 0.1622, 0.3368, 0.5415], ["Mn", "2i", 0.1677, 0.8356, 0.6668], ["Mn", "2i", 0.1728, 0.3344, 0.7907], ["Mn", "2i", 0.4957, 0.0054, 0.8754], ["Fe", "1c", 0, 0.5, 0], ["Fe", "1f", 0.5, 0, 0.5], ["Fe", "2i", 0.1664, 0.3303, 0.1665], ["Fe", "2i", 0.3319, 0.1641, 0.3334], ["Fe", "2i", 0.3323, 0.664, 0.3332], ["O", "2i", 0.0076, 0.0336, 0.2542], ["O", "2i", 0.0276, 0.4986, 0.2495], ["O", "2i", 0.1356, 0.8203, 0.9251], ["O", "2i", 0.1564, 0.332, 0.4034], ["O", "2i", 0.1857, 0.3574, 0.9277], ["O", "2i", 0.1944, 0.8549, 0.4108], ["O", "2i", 0.2966, 0.1562, 0.082], ["O", "2i", 0.3238, 0.6275, 0.0807], ["O", "2i", 0.3426, 0.7046, 0.5877], ["O", "2i", 0.3633, 0.1716, 0.5827], ["O", "2i", 0.4699, 0.4724, 0.2559], ["O", "2i", 0.4918, 0.0031, 0.7371]], "relaxed_in": "r²SCAN+U (U = 1.7 eV on Mn and 2.5 eV on Fe)", "starting_structure": "a calculated one from the Materials Project"}, "values": {"electron_mass_mₑ": 6.0, "electron_masses_by_direction_mₑ": {"at 19° from the normal to the bc plane": 2.4, "at 13° from [1−10]": 17, "at 6° from c": 36}, "electron_density_of_states_mass_mₑ": 3.9, "effective_density_of_conduction_states_at_300_K_per_cm3": 2e+20, "distance_to_the_next_conduction_band_of_its_spin_eV": 0.03, "distance_to_the_conduction_bottom_of_the_other_spin_eV": 1.91, "hole_mass_mₑ": 5.4, "hole_masses_by_direction_mₑ": {"at 4° from [110]": 2.7, "at 13° from [1−10]": 6.8, "at 12° from the normal to the ab plane": 33}, "hole_density_of_states_mass_mₑ": 4.6, "effective_density_of_valence_states_at_300_K_per_cm3": 2.5e+20, "distance_to_the_next_valence_band_of_its_spin_eV": 0.01, "distance_to_the_valence_top_of_the_other_spin_eV": 0.85}, "ground_state": {"method": "r²SCAN+U", "program": "dft", "energy_above_hull_meV_per_atom": 8, "magnetic_order": "ferrimagnetic"}, "notes_on_the_results": {"notes": ["The gap of these bands, 0.88 eV, is well under HSE06's, 1.87, but HSE06 can overstate the gaps of such compounds, so either may be the nearer."], "on_the_method": {"known_error": "We have no test on magnets or on bands as narrow as its electrons' and holes', whose masses depend strongly on the functional and the U, and whose real carriers often hop as small polarons."}}, "run_times": {"this_property": ["r²SCAN+U single point with band energies, 9 runs (42 atoms, 96 k-points, spin-polarised): from 43 s (bands at 1 k-point) to 5.4 min (bands at 160 k-points) on 16 vCPUs, summing to 22 min.", "BoltzTraP2, band interpolation and Boltzmann transport (42 atoms, 14 bands, 430 irreducible k-points): 7 s on 4 vCPUs (AMD EPYC).", "Together these used 5.9 vCPU-hours."]}}